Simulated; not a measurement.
{"formula": "ZrCl4", "space_group": "P2/c", "property": "relaxed structure and ground state", "method": {"name": "rVV10", "program": "VASP 6.6.1", "in_general": "The crystal is relaxed with density functional theory in VASP, a plane-wave PAW code, using rVV10, a nonlocal van der Waals functional, with spin. DFT starts from a learned potential's guess (PET-MAD or PET-OMat) where that lies near the starting structure, and from the starting structure too where the guess goes far. A few collinear magnetic orders are tried wherever a moment survives, and the relaxation keeps the starting symmetry unless such an order lowers it. All this is at 0 K, for perfectly ordered crystals, without zero-point energy, spin–orbit coupling or a Hubbard U. VASP gives the energies, forces and stresses, and our own optimiser moves the atoms and the cell, with the stress corrected for the finite cutoff.", "caveats": ["A structure of 1931 has it as cubic. This is the accepted monoclinic one, with chains of octahedra."]}, "structure": {"cell": {"a": 6.289, "b": 7.331, "c": 6.248, "beta": 109.37}, "sites": [["Zr", "2e", 0, 0.1701, 0.25], ["Cl", "4g", 0.2344, 0.1108, 0.9988], ["Cl", "4g", 0.2603, 0.3728, 0.4892]], "relaxed_in": "rVV10", "starting_structure": "a measured one from the Crystallography Open Database", "before_relaxation": {"space_group": "P2/c", "cell": {"a": 6.361, "b": 7.407, "c": 6.256, "beta": 109.3}, "sites": [["Zr", "2e", 0, 0.1641, 0.25], ["Cl", "4g", 0.2263, 0.1076, 0.9978], ["Cl", "4g", 0.2552, 0.3629, 0.4795]]}}, "values": {"volume_Å3_per_atom": 27.18, "density_g_per_cm3": 2.85, "formation_energy_eV_per_atom": -2.019, "band_gap_eV": 3.38, "least_direct_gap_eV": 3.41, "magnetic_order": "none"}, "measured": ["Measured at an unlisted temperature: a = 6.361 Å, b = 7.407 Å, c = 6.256 Å and β = 109.30° (Krebs, Zeitschrift für anorganische und allgemeine Chemie 378, 263, 1970; COD 1537550). The relaxed volume is 2.3% smaller. In the measured cell, the relaxed fractional coordinates put every atom within 0.10 Å of its measured place."], "notes_on_the_results": {"notes": ["Relaxed ZrCl₄: space group P2/c, 10 atoms in the primitive cell, 27.18 Å³ per atom, 2.85 g/cm³", "Neighbours: Zr has 6 Cl (2 at 2.34, 2 at 2.52 and 2 at 2.70 Å) [ZrCl₆ octahedron, uneven bonds, angles 80 to 101°]. Cl1 has 2 Zr at 2.52 and 2.70 Å (100° apart). Cl2 has 1 Zr at 2.34 Å. The shortest Zr–Zr distance is 4.00 Å.", "The strongest bonds, judged by their lengths, form chains, and the shortest contact between those is Cl–Cl at 3.51 Å.", "Formation energy: −2.019 eV per atom, from hcp Zr (space group P6_3/mmc) and Cl₂ molecules.", "Magnetism: no moments survive from a start with parallel spins.", "Band gap (rVV10): 3.38 eV, indirect, from Γ to a point near k = (0.37, 0.01, −0.48). The least direct gap is 3.41 eV, at a point near k = (0.38, 0.01, −0.46). Here k is in the reciprocal axes of the conventional cell."]}, "run_times": {"this_calculation": ["VASP, rVV10 single point (10 atoms, 16 k-points, spin-polarised, light settings): 46 s on 16 vCPUs (AMD EPYC).", "The learned potential PET-OMat, finite-difference Hessian to precondition DFT's relaxation, 2 runs (10 atoms): 10 to 11 s each on 4 vCPUs (AMD EPYC).", "VASP, rVV10 relaxation, 2 runs (10 atoms): 2.4 min (16 k-points, 9 steps) and 3.6 min (72 k-points, 3 steps) on 16 vCPUs (AMD EPYC).", "VASP, rVV10 single point with band energies (10 atoms, 40 k-points, bands at 150 k-points): 2.5 min on 16 vCPUs (Intel Xeon).", "Together these used 2.5 vCPU-hours."]}}